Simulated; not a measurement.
{"material": "amorphous Ga₀.₇Ta₀.₃O₁.₅₄N₀.₁₇ on SiGe", "family": "amorphous insulators on silicon, germanium and other cubic channels", "design": {"channel": "SiGe", "host": "Ga", "guest": "Ta", "share": 0.3, "nitrogen": 0.1}, "what": "one periodic stack of amorphous Ga₀.₇Ta₀.₃O₁.₅₄N₀.₁₇ and SiGe(001), with two interfaces", "formula": "Ga35Ta15Ge44N10O91Si44", "method": "A stack is periodic, with two abrupt interfaces on SiGe(001), and has no native oxide, interlayer, hydrogen or fixed charge. The insulator has just enough extra anions to take the electrons of the faces' cut bonds. The channel is an unstrained, ordered cell of eight atoms, and not a random alloy. The insulator was melted and quenched between the faces by the learned potential PET-MAD, with every mass set to 25 u, under restraints that keep the channel whole, its back bonds free of anions, the anions apart and the film unpolarised. Then r²SCAN relaxed it for up to about eight steps at one k-point, with the channel's inner planes held, and lined up the two sides by the potentials at their atoms. The insulator's edges are medians over 6 cells of the glass alone, which PET-MAD quenched and r²SCAN relaxed. They are from PBE0 with 1/ε∞ of exact exchange, in one snapshot of PET-MAD's zero-point and 300 K vibrations. The channel's edges are HSE06's at r²SCAN's lattice, with the valence edge raised as spin–orbit coupling raises r²SCAN's. The code is our DFT code, but for the channel's lattice and spin–orbit shift and the glass's ε∞, which are VASP's.", "check_against_measurements": {"summary": "This method failed its check, against internal photoemission from one group on 12 channels and photoemission from seven groups on silicon. Between channels, a change in the insulator's conduction edge over the channel's valence edge was 0.68 eV off (root mean square), where 0.5 was allowed and predicting no change gives 0.70. A change of insulator was 0.69 eV off for electrons, against 0.64, and 0.87 for holes, against 0.92. Without silica, both were about twice as far off as predicting no change. Against internal photoemission, the conduction edges of insulators other than silica lay 0.5 eV too low on silicon, on average, and 0.5 eV too high on germanium. Barriers for holes were 0.7 eV too high on average, and Al₂O₃'s and HfO₂'s on silicon 0.9 to 2.3 eV too high. Nine of the alloy channels weren't compared, SiGe among them. The channel's gap, which the barrier for electrons subtracts, is unchecked, as are the density, the permittivity and the bonds.", "properties": {}}, "caveats": ["The potential feels no long-range field, and it sets where the ions near the interface end up, and so the interface's dipole. Melting eight pairs again in r²SCAN moved their mean barriers by up to 0.7 eV, and the standard errors leave that out.", "A stack has a gap if r²SCAN gives it over 0.3 eV at its one k-point. The others are averaged in, and the mean is unsound if they are the majority.", "By our own rule, a cell is partly crystallised if its cations' strongest Bragg peak is over half a perfect crystal's. Glassy ones have 0.15 to 0.4 of it, and some lie between.", "The hybrid's gaps of these glasses can miss those of real films by about 2 eV either way. Silica's is 9.9 eV against a measured 8.9 (Afanas'ev and Stesmans, 2000)."], "this_stack": {"electron_barrier_ev": -0.091, "hole_barrier_ev": 4.188, "r2scan_gap_at_one_k_point_ev": 0.086}, "mean_of_all_stacks": {"electron_barrier_ev": 0.481, "hole_barrier_ev": 3.615, "percent_with_a_gap": 60.0}, "partly_crystallised": false, "strongest_bragg_peak_of_the_cations": 0.175, "mean_atom_of_the_channel_faces": {"bonds_to_insulator_anions": 2.062, "bonds_to_insulator_cations": 0.0, "bonds_along_the_face": 0.0, "share_with_under_four_bonds": 0.0}, "largest_force_left_ev_angstrom": 0.063, "quench_ps": 14.4, "structure_from_learned_potential": {"lattice_angstrom": [[11.106, 0.0, 0.0], [0.0, 11.106, 0.0], [0.0, 0.0, 33.013]], "sites_fractional": [["Si", 0.0195, 0.0005, 0.4203], ["Ge", 0.2143, 0.2147, 0.4165], ["Si", 0.0308, 0.5076, 0.4287], ["Ge", 0.2458, 0.7154, 0.4217], ["Si", 0.5323, 0.0125, 0.4289], ["Ge", 0.7438, 0.2224, 0.4135], ["Si", 0.567, 0.506, 0.441], ["Ge", 0.7299, 0.7352, 0.4227], ["Si", 0.1133, 0.3724, 0.3786], ["Ge", 0.3851, 0.1134, 0.3832], ["Si", 0.1289, 0.8636, 0.3802], ["Ge", 0.3889, 0.609, 0.3777], ["Si", 0.6206, 0.3802, 0.383], ["Ge", 0.8905, 0.1112, 0.3755], ["Si", 0.6177, 0.876, 0.3806], ["Ge", 0.8865, 0.6169, 0.3849], ["Si", 0.0006, 0.2491, 0.3352], ["Ge", 0.25, 0.9964, 0.3384], ["Si", 0.0006, 0.7467, 0.3384], ["Ge", 0.2455, 0.4963, 0.3369], ["Si", 0.4992, 0.2514, 0.3396], ["Ge", 0.745, 0.9964, 0.3369], ["Si", 0.5013, 0.749, 0.337], ["Ge", 0.749, 0.5014, 0.3394], ["Si", 0.1223, 0.125, 0.2944], ["Ge", 0.3778, 0.375, 0.2944], ["Si", 0.1223, 0.625, 0.2944], ["Ge", 0.3778, 0.875, 0.2944], ["Si", 0.6223, 0.125, 0.2944], ["Ge", 0.8778, 0.375, 0.2944], ["Si", 0.6223, 0.625, 0.2944], ["Ge", 0.8778, 0.875, 0.2944], ["Si", 0.0027, 0.0, 0.2523], ["Ge", 0.2472, 0.25, 0.2523], ["Si", 0.0027, 0.5, 0.2523], ["Ge", 0.2472, 0.75, 0.2523], ["Si", 0.5027, 0.0, 0.2523], ["Ge", 0.7472, 0.25, 0.2523], ["Si", 0.5027, 0.5, 0.2523], ["Ge", 0.7472, 0.75, 0.2523], ["Si", 0.1223, 0.375, 0.2103], ["Ge", 0.3778, 0.125, 0.2103], ["Si", 0.1223, 0.875, 0.2103], ["Ge", 0.3778, 0.625, 0.2103], ["Si", 0.6223, 0.375, 0.2103], ["Ge", 0.8778, 0.125, 0.2103], ["Si", 0.6223, 0.875, 0.2103], ["Ge", 0.8778, 0.625, 0.2103], ["Si", 0.0027, 0.25, 0.1682], ["Ge", 0.2472, 0.0, 0.1682], ["Si", 0.0027, 0.75, 0.1682], ["Ge", 0.2472, 0.5, 0.1682], ["Si", 0.5027, 0.25, 0.1682], ["Ge", 0.7472, 0.0, 0.1682], ["Si", 0.5027, 0.75, 0.1682], ["Ge", 0.7472, 0.5, 0.1682], ["Si", 0.1223, 0.125, 0.1262], ["Ge", 0.3778, 0.375, 0.1262], ["Si", 0.1223, 0.625, 0.1262], ["Ge", 0.3778, 0.875, 0.1262], ["Si", 0.6223, 0.125, 0.1262], ["Ge", 0.8778, 0.375, 0.1262], ["Si", 0.6223, 0.625, 0.1262], ["Ge", 0.8778, 0.875, 0.1262], ["Si", 0.0075, 0.9977, 0.0868], ["Ge", 0.2527, 0.2439, 0.083], ["Si", 0.003, 0.5014, 0.083], ["Ge", 0.2488, 0.7483, 0.0825], ["Si", 0.5001, 0.0038, 0.0831], ["Ge", 0.7428, 0.2546, 0.0839], ["Si", 0.4992, 0.504, 0.0825], ["Ge", 0.7496, 0.7484, 0.0847], ["Si", 0.1192, 0.3666, 0.0432], ["Ge", 0.3914, 0.1319, 0.0367], ["Si", 0.1236, 0.8778, 0.0429], ["Ge", 0.3853, 0.6383, 0.0371], ["Si", 0.6134, 0.3737, 0.0402], ["Ge", 0.8877, 0.1308, 0.0494], ["Si", 0.6194, 0.8727, 0.0444], ["Ge", 0.8874, 0.636, 0.0409], ["Si", 0.0241, 0.2162, 0.0021], ["Ge", 0.2435, 0.01, 0.9999], ["Si", 0.9756, 0.7961, 0.9989], ["Ge", 0.2611, 0.4822, 0.0049], ["Si", 0.481, 0.2824, 0.9889], ["Ge", 0.7624, 0.9978, 0.0118], ["Si", 0.5419, 0.7407, 0.994], ["Ge", 0.736, 0.519, 0.0058], ["N", 0.8245, 0.6488, 0.8051], ["O", 0.0366, 0.3199, 0.6251], ["Ga", 0.9746, 0.66, 0.7822], ["Ga", 0.4755, 0.1196, 0.5101], ["Ga", 0.405, 0.5577, 0.7588], ["O", 0.1108, 0.9843, 0.596], ["O", 0.6439, 0.1082, 0.6182], ["Ga", 0.1813, 0.2813, 0.649], ["O", 0.4018, 0.7479, 0.6298], ["Ga", 0.917, 0.6531, 0.5585], ["Ta", 0.7734, 0.701, 0.8609], ["O", 0.888, 0.7346, 0.6865], ["O", 0.9354, 0.932, 0.4525], ["O", 0.508, 0.2668, 0.4804], ["Ga", 0.2745, 0.9553, 0.8975], ["O", 0.95, 0.2246, 0.8468], ["O", 0.4443, 0.3886, 0.759], ["O", 0.1248, 0.8792, 0.8843], ["O", 0.3782, 0.5246, 0.8183], ["Ga", 0.8323, 0.1543, 0.9392], ["O", 0.6105, 0.771, 0.8413], ["Ga", 0.3094, 0.2401, 0.8768], ["Ga", 0.3817, 0.3744, 0.4808], ["Ta", 0.7709, 0.1829, 0.7419], ["O", 0.6872, 0.1337, 0.8466], ["O", 0.5196, 0.8103, 0.9516], ["Ga", 0.4232, 0.3615, 0.703], ["O", 0.2301, 0.3, 0.9223], ["Ta", 0.3291, 0.7744, 0.6796], ["O", 0.7459, 0.7557, 0.4797], ["N", 0.7522, 0.6039, 0.5616], ["N", 0.2469, 0.3461, 0.6978], ["N", 0.8523, 0.5123, 0.6424], ["O", 0.7507, 0.5329, 0.7252], ["O", 0.2761, 0.0891, 0.8673], ["O", 0.3337, 0.6488, 0.7158], ["O", 0.0496, 0.2422, 0.5254], ["O", 0.8206, 0.0235, 0.7166], ["O", 0.3775, 0.385, 0.9869], ["O", 0.2828, 0.9565, 0.9526], ["O", 0.4249, 0.5025, 0.4524], ["Ga", 0.9692, 0.8786, 0.9125], ["O", 0.719, 0.0801, 0.9689], ["Ga", 0.7371, 0.2082, 0.5766], ["O", 0.1176, 0.6742, 0.8116], ["O", 0.3348, 0.1095, 0.7501], ["O", 0.4492, 0.243, 0.607], ["Ga", 0.4962, 0.3878, 0.8152], ["O", 0.4967, 0.9329, 0.7784], ["O", 0.3456, 0.8578, 0.5504], ["Ga", 0.5763, 0.7887, 0.7857], ["O", 0.1502, 0.5692, 0.6586], ["O", 0.3399, 0.0155, 0.624], ["Ta", 0.479, 0.0357, 0.7354], ["O", 0.5103, 0.7132, 0.5286], ["O", 0.7945, 0.2211, 0.684], ["Ta", 0.8516, 0.9269, 0.7672], ["Ta", 0.554, 0.8672, 0.8977], ["Ga", 0.6675, 0.3047, 0.5004], ["O", 0.4015, 0.905, 0.7042], ["O", 0.6111, 0.1519, 0.7528], ["O", 0.6177, 0.178, 0.5383], ["O", 0.5842, 0.0192, 0.6838], ["O", 0.5598, 0.0303, 0.9003], ["Ga", 0.7994, 0.7599, 0.6399], ["O", 0.895, 0.029, 0.9013], ["O", 0.9832, 0.7202, 0.5149], ["O", 0.1105, 0.1045, 0.4384], ["Ga", 0.589, 0.1997, 0.8943], ["O", 0.817, 0.9313, 0.6366], ["N", 0.5565, 0.6414, 0.7567], ["Ga", 0.4074, 0.3812, 0.5798], ["O", 0.468, 0.284, 0.86], ["O", 0.9183, 0.7798, 0.5987], ["Ga", 0.8936, 0.8359, 0.4938], ["Ga", 0.104, 0.7282, 0.865], ["O", 0.976, 0.444, 0.4681], ["Ga", 0.4179, 0.8375, 0.4969], ["Ga", 0.8891, 0.5614, 0.6966], ["Ta", 0.9777, 0.2904, 0.7951], ["O", 0.3943, 0.848, 0.8802], ["O", 0.2995, 0.7726, 0.4675], ["O", 0.9826, 0.4252, 0.9031], ["Ga", 0.7013, 0.5515, 0.7796], ["O", 0.5181, 0.4725, 0.6801], ["O", 0.6332, 0.6307, 0.9855], ["Ta", 0.8397, 0.0846, 0.8452], ["O", 0.6428, 0.1078, 0.4317], ["Ga", 0.611, 0.5987, 0.6988], ["Ga", 0.1396, 0.4809, 0.71], ["Ga", 0.7399, 0.0541, 0.6633], ["Ta", 0.2038, 0.5101, 0.8181], ["O", 0.5963, 0.6463, 0.4326], ["Ga", 0.9277, 0.3168, 0.4995], ["O", 0.2491, 0.286, 0.4647], ["O", 0.1367, 0.6034, 0.4385], ["N", 0.6598, 0.6636, 0.6463], ["O", 0.0247, 0.7802, 0.9532], ["O", 0.1829, 0.584, 0.8766], ["Ta", 0.4829, 0.1153, 0.639], ["O", 0.8364, 0.3276, 0.7645], ["N", 0.1657, 0.8416, 0.6763], ["O", 0.4517, 0.1986, 0.6878], ["O", 0.6407, 0.4831, 0.4856], ["O", 0.7259, 0.8171, 0.9028], ["O", 0.3205, 0.3786, 0.5326], ["O", 0.8056, 0.4476, 0.9662], ["N", 0.4919, 0.9777, 0.4776], ["Ta", 0.8866, 0.3489, 0.6492], ["O", 0.1759, 0.5174, 0.9593], ["O", 0.2127, 0.368, 0.8509], ["O", 0.7931, 0.2663, 0.4637], ["Ga", 0.4063, 0.7178, 0.5745], ["O", 0.1, 0.2203, 0.7658], ["O", 0.7535, 0.5554, 0.886], ["Ta", 0.9307, 0.9631, 0.5887], ["N", 0.8699, 0.105, 0.7846], ["O", 0.8732, 0.1209, 0.5967], ["O", 0.9526, 0.2417, 0.9607], ["N", 0.3189, 0.1223, 0.5356], ["O", 0.2237, 0.501, 0.7612], ["O", 0.5297, 0.4867, 0.5874], ["O", 0.0325, 0.615, 0.7298], ["O", 0.0246, 0.5376, 0.5756], ["O", 0.751, 0.2651, 0.9061], ["Ta", 0.689, 0.5255, 0.6087], ["O", 0.8676, 0.8922, 0.9903], ["Ta", 0.1446, 0.439, 0.9104], ["Ga", 0.6599, 0.639, 0.5144], ["O", 0.7123, 0.8479, 0.7584], ["Ga", 0.2073, 0.2353, 0.5184], ["O", 0.1268, 0.1193, 0.9914], ["O", 0.0331, 0.4465, 0.8051], ["O", 0.8416, 0.9172, 0.8265], ["O", 0.9802, 0.4048, 0.6999], ["O", 0.8001, 0.3231, 0.537], ["Ga", 0.8164, 0.4228, 0.913], ["Ga", 0.2168, 0.1998, 0.7276], ["O", 0.2777, 0.6129, 0.5776], ["O", 0.1609, 0.1302, 0.6752], ["O", 0.5204, 0.2454, 0.9442], ["O", 0.9908, 0.8317, 0.7563], ["Ga", 0.182, 0.9872, 0.6486], ["O", 0.8784, 0.9478, 0.5373], ["O", 0.2566, 0.3773, 0.609], ["Ta", 0.1639, 0.5251, 0.6041], ["Ga", 0.0388, 0.7731, 0.7036], ["Ga", 0.2763, 0.9975, 0.5675], ["O", 0.6495, 0.4328, 0.813], ["O", 0.7386, 0.3391, 0.6142], ["O", 0.9394, 0.7432, 0.877]]}, "structure_after_r2scan": {"lattice_angstrom": [[11.106, 0.0, 0.0], [0.0, 11.106, 0.0], [0.0, 0.0, 33.013]], "sites_fractional": [["Si", 0.0218, 0.9988, 0.4184], ["Ge", 0.2153, 0.2156, 0.4146], ["Si", 0.0318, 0.5061, 0.4261], ["Ge", 0.2521, 0.7082, 0.4183], ["Si", 0.532, 0.0126, 0.4267], ["Ge", 0.7439, 0.221, 0.4121], ["Si", 0.5642, 0.5056, 0.4396], ["Ge", 0.7294, 0.7356, 0.4216], ["Si", 0.1146, 0.3705, 0.3771], ["Ge", 0.3853, 0.1149, 0.3826], ["Si", 0.1325, 0.8594, 0.3798], ["Ge", 0.3971, 0.5972, 0.3759], ["Si", 0.6216, 0.3795, 0.3832], ["Ge", 0.8902, 0.1097, 0.3745], ["Si", 0.6161, 0.8732, 0.3797], ["Ge", 0.8868, 0.6186, 0.3847], ["Si", 0.9996, 0.2481, 0.3344], ["Ge", 0.2493, 0.996, 0.3379], ["Si", 0.001, 0.7476, 0.3379], ["Ge", 0.2449, 0.4968, 0.3357], ["Si", 0.4996, 0.2522, 0.3392], ["Ge", 0.7435, 0.9947, 0.3362], ["Si", 0.4978, 0.7461, 0.3362], ["Ge", 0.7487, 0.5013, 0.3393], ["Si", 0.1223, 0.125, 0.2944], ["Ge", 0.3778, 0.375, 0.2944], ["Si", 0.1223, 0.625, 0.2944], ["Ge", 0.3778, 0.875, 0.2944], ["Si", 0.6223, 0.125, 0.2944], ["Ge", 0.8778, 0.375, 0.2944], ["Si", 0.6223, 0.625, 0.2944], ["Ge", 0.8778, 0.875, 0.2944], ["Si", 0.0027, 0.0, 0.2523], ["Ge", 0.2472, 0.25, 0.2523], ["Si", 0.0027, 0.5, 0.2523], ["Ge", 0.2472, 0.75, 0.2523], ["Si", 0.5027, 0.0, 0.2523], ["Ge", 0.7472, 0.25, 0.2523], ["Si", 0.5027, 0.5, 0.2523], ["Ge", 0.7472, 0.75, 0.2523], ["Si", 0.1223, 0.375, 0.2103], ["Ge", 0.3778, 0.125, 0.2103], ["Si", 0.1223, 0.875, 0.2103], ["Ge", 0.3778, 0.625, 0.2103], ["Si", 0.6223, 0.375, 0.2103], ["Ge", 0.8778, 0.125, 0.2103], ["Si", 0.6223, 0.875, 0.2103], ["Ge", 0.8778, 0.625, 0.2103], ["Si", 0.0027, 0.25, 0.1682], ["Ge", 0.2472, 0.0, 0.1682], ["Si", 0.0027, 0.75, 0.1682], ["Ge", 0.2472, 0.5, 0.1682], ["Si", 0.5027, 0.25, 0.1682], ["Ge", 0.7472, 0.0, 0.1682], ["Si", 0.5027, 0.75, 0.1682], ["Ge", 0.7472, 0.5, 0.1682], ["Si", 0.1223, 0.125, 0.1262], ["Ge", 0.3778, 0.375, 0.1262], ["Si", 0.1223, 0.625, 0.1262], ["Ge", 0.3778, 0.875, 0.1262], ["Si", 0.6223, 0.125, 0.1262], ["Ge", 0.8778, 0.375, 0.1262], ["Si", 0.6223, 0.625, 0.1262], ["Ge", 0.8778, 0.875, 0.1262], ["Si", 0.0064, 0.9983, 0.0865], ["Ge", 0.253, 0.2436, 0.083], ["Si", 0.0022, 0.5021, 0.0826], ["Ge", 0.2481, 0.7491, 0.0826], ["Si", 0.502, 0.0035, 0.082], ["Ge", 0.743, 0.2533, 0.0836], ["Si", 0.498, 0.5038, 0.0826], ["Ge", 0.7508, 0.748, 0.0843], ["Si", 0.119, 0.3661, 0.0429], ["Ge", 0.3898, 0.1315, 0.0352], ["Si", 0.1231, 0.8783, 0.0422], ["Ge", 0.3832, 0.6375, 0.0369], ["Si", 0.6126, 0.3743, 0.0402], ["Ge", 0.8865, 0.1287, 0.0474], ["Si", 0.6234, 0.8716, 0.0425], ["Ge", 0.8851, 0.6344, 0.0386], ["Si", 0.0253, 0.2172, 0.0015], ["Ge", 0.2397, 0.0114, 0.9993], ["Si", 0.9818, 0.7907, 0.9978], ["Ge", 0.2628, 0.4792, 0.0055], ["Si", 0.4811, 0.2846, 0.9894], ["Ge", 0.7692, 0.9911, 0.0081], ["Si", 0.5379, 0.7378, 0.9948], ["Ge", 0.7297, 0.5188, 0.0049], ["N", 0.8207, 0.6542, 0.806], ["O", 0.0438, 0.3441, 0.6238], ["Ga", 0.9697, 0.6711, 0.7826], ["Ga", 0.4762, 0.1183, 0.5085], ["Ga", 0.402, 0.5647, 0.7589], ["O", 0.1069, 0.9853, 0.5947], ["O", 0.6438, 0.1109, 0.6172], ["Ga", 0.1824, 0.2882, 0.6496], ["O", 0.4004, 0.7572, 0.6261], ["Ga", 0.9102, 0.6591, 0.5579], ["Ta", 0.7661, 0.7025, 0.8626], ["O", 0.8901, 0.7356, 0.6842], ["O", 0.936, 0.937, 0.4519], ["O", 0.5063, 0.2665, 0.4799], ["Ga", 0.2668, 0.9575, 0.8971], ["O", 0.9481, 0.2325, 0.8464], ["O", 0.4407, 0.395, 0.7586], ["O", 0.1155, 0.8835, 0.886], ["O", 0.3746, 0.5298, 0.8183], ["Ga", 0.8325, 0.1605, 0.9405], ["O", 0.6052, 0.7722, 0.8407], ["Ga", 0.304, 0.2415, 0.876], ["Ga", 0.3796, 0.3741, 0.4804], ["Ta", 0.7656, 0.192, 0.7418], ["O", 0.6776, 0.1278, 0.8474], ["O", 0.5065, 0.8075, 0.9524], ["Ga", 0.4213, 0.3644, 0.7031], ["O", 0.2232, 0.3012, 0.9206], ["Ta", 0.3312, 0.7825, 0.6763], ["O", 0.7444, 0.7581, 0.479], ["N", 0.7459, 0.6061, 0.5612], ["N", 0.2438, 0.3517, 0.6993], ["N", 0.8406, 0.5122, 0.644], ["O", 0.749, 0.542, 0.7257], ["O", 0.2718, 0.0902, 0.8657], ["O", 0.3468, 0.6569, 0.7114], ["O", 0.0473, 0.2417, 0.5234], ["O", 0.821, 0.035, 0.7173], ["O", 0.376, 0.3853, 0.9838], ["O", 0.2823, 0.9601, 0.9516], ["O", 0.4248, 0.5044, 0.4543], ["Ga", 0.9633, 0.8811, 0.9184], ["O", 0.7185, 0.0779, 0.9666], ["Ga", 0.738, 0.2094, 0.5749], ["O", 0.1076, 0.6794, 0.8143], ["O", 0.3327, 0.1149, 0.7491], ["O", 0.451, 0.2378, 0.6032], ["Ga", 0.4906, 0.3921, 0.8158], ["O", 0.491, 0.9336, 0.7758], ["O", 0.3368, 0.8558, 0.5472], ["Ga", 0.5757, 0.7932, 0.7855], ["O", 0.148, 0.5724, 0.6591], ["O", 0.3366, 0.0171, 0.6219], ["Ta", 0.477, 0.0419, 0.7347], ["O", 0.5063, 0.7123, 0.527], ["O", 0.7935, 0.2288, 0.683], ["Ta", 0.851, 0.9386, 0.7687], ["Ta", 0.5406, 0.867, 0.8992], ["Ga", 0.667, 0.305, 0.4988], ["O", 0.399, 0.9186, 0.6998], ["O", 0.6045, 0.1616, 0.7522], ["O", 0.6206, 0.1749, 0.5364], ["O", 0.5855, 0.0285, 0.684], ["O", 0.5461, 0.0297, 0.9016], ["Ga", 0.7925, 0.769, 0.6405], ["O", 0.8931, 0.0323, 0.9021], ["O", 0.9776, 0.7276, 0.5149], ["O", 0.1129, 0.1039, 0.4359], ["Ga", 0.5847, 0.1966, 0.895], ["O", 0.8165, 0.9391, 0.6375], ["N", 0.5551, 0.6464, 0.7563], ["Ga", 0.4046, 0.3794, 0.5788], ["O", 0.4635, 0.2853, 0.8595], ["O", 0.907, 0.7868, 0.5976], ["Ga", 0.8892, 0.8433, 0.4929], ["Ga", 0.0935, 0.7307, 0.8686], ["O", 0.9761, 0.4446, 0.4661], ["Ga", 0.4152, 0.8375, 0.4941], ["Ga", 0.8873, 0.5646, 0.6968], ["Ta", 0.9741, 0.2913, 0.7939], ["O", 0.3844, 0.8473, 0.8786], ["O", 0.3003, 0.7687, 0.4648], ["O", 0.9762, 0.4342, 0.9024], ["Ga", 0.6991, 0.5566, 0.78], ["O", 0.5248, 0.4685, 0.6798], ["O", 0.6298, 0.6306, 0.9829], ["Ta", 0.8353, 0.0948, 0.8485], ["O", 0.6434, 0.1066, 0.4309], ["Ga", 0.6085, 0.6017, 0.6987], ["Ga", 0.138, 0.4878, 0.7113], ["Ga", 0.7402, 0.0635, 0.6631], ["Ta", 0.1993, 0.5162, 0.8189], ["O", 0.5981, 0.6462, 0.4329], ["Ga", 0.9265, 0.3177, 0.4972], ["O", 0.248, 0.2863, 0.4634], ["O", 0.1398, 0.5996, 0.4358], ["N", 0.6558, 0.6688, 0.646], ["O", 0.0341, 0.7656, 0.9525], ["O", 0.1773, 0.5852, 0.8771], ["Ta", 0.4815, 0.1158, 0.6376], ["O", 0.8361, 0.3367, 0.7626], ["N", 0.1646, 0.8445, 0.6746], ["O", 0.4432, 0.2029, 0.6848], ["O", 0.6413, 0.4825, 0.4846], ["O", 0.7117, 0.8159, 0.9034], ["O", 0.3173, 0.3769, 0.5321], ["O", 0.7841, 0.4353, 0.9645], ["N", 0.4907, 0.9774, 0.4756], ["Ta", 0.8858, 0.3512, 0.6476], ["O", 0.1728, 0.5173, 0.9601], ["O", 0.2106, 0.3717, 0.8489], ["O", 0.7928, 0.2659, 0.4624], ["Ga", 0.3967, 0.7163, 0.5713], ["O", 0.0924, 0.2157, 0.7643], ["O", 0.7451, 0.5539, 0.885], ["Ta", 0.9277, 0.9678, 0.5884], ["N", 0.8605, 0.1169, 0.7857], ["O", 0.875, 0.1286, 0.5982], ["O", 0.9542, 0.2493, 0.9599], ["N", 0.3173, 0.1205, 0.5331], ["O", 0.2271, 0.5233, 0.7606], ["O", 0.5278, 0.4843, 0.587], ["O", 0.028, 0.6216, 0.7305], ["O", 0.019, 0.5487, 0.5767], ["O", 0.7547, 0.2607, 0.9025], ["Ta", 0.6831, 0.5288, 0.6083], ["O", 0.8817, 0.8946, 0.9812], ["Ta", 0.1386, 0.442, 0.9118], ["Ga", 0.656, 0.6386, 0.5123], ["O", 0.7122, 0.859, 0.76], ["Ga", 0.2052, 0.234, 0.5165], ["O", 0.1234, 0.1186, 0.9878], ["O", 0.0379, 0.4474, 0.8006], ["O", 0.848, 0.9295, 0.8272], ["O", 0.98, 0.4106, 0.6985], ["O", 0.8003, 0.3234, 0.5353], ["Ga", 0.8117, 0.4227, 0.9122], ["Ga", 0.2128, 0.2033, 0.7272], ["O", 0.2739, 0.6066, 0.5793], ["O", 0.158, 0.1362, 0.6738], ["O", 0.5238, 0.2486, 0.9444], ["O", 0.9873, 0.8403, 0.7553], ["Ga", 0.1798, 0.992, 0.6474], ["O", 0.8751, 0.9555, 0.5372], ["O", 0.2621, 0.3782, 0.6104], ["Ta", 0.1559, 0.5207, 0.6054], ["Ga", 0.0379, 0.7786, 0.7033], ["Ga", 0.2734, 0.9969, 0.5653], ["O", 0.6441, 0.4356, 0.8117], ["O", 0.7417, 0.343, 0.6117], ["O", 0.9284, 0.7486, 0.8797]]}, "definitions": "The barrier for holes is the channel's valence edge less the insulator's, and that for electrons is the insulator's conduction edge less the channel's. By our own rule, the glass's valence edge passes over one filled level for every 20 anions, which in oxides usually puts it 0.2 to 0.7 eV under the highest, and with nitrogen can put it further. Its conduction edge passes over up to as many empty levels that are spread over fewer than ten atoms.", "run_times": ["r²SCAN and HSE06 on the channel's crystal in our DFT code (8 atoms): 40 s on 16 vCPUs (AMD EPYC).", "melt, quench and vibrations of the glass with PET-MAD, 6 runs (117 atoms): 1,691 to 1,988 s each on 4 vCPUs (AMD EPYC, Intel Xeon).", "r²SCAN relaxation of the glass in our DFT code, 6 runs (117 atoms): 135 to 713 s each on 16 vCPUs (AMD EPYC, Intel Xeon).", "levels of the glass in our DFT code, once with HSE06 and twice with dielectric-dependent PBE0, 6 runs (117 atoms): 462 to 620 s each on 16 vCPUs (AMD EPYC, Intel Xeon).", "melt and quench of the insulator on the channel with PET-MAD, 10 runs (239 atoms): 465 to 1,227 s each on 16 vCPUs (AMD EPYC, Intel Xeon).", "r²SCAN relaxation of the stack in our DFT code, 10 runs (239 atoms): 281 to 598 s each on 16 vCPUs (AMD EPYC, Intel Xeon)."]}